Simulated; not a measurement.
{"formula": "Pd3Au2In3", "space_group": "P6_3/mcm", "property": "electric field gradients and quadrupole couplings", "method": {"name": "r²SCAN", "program": "our DFT code", "known_error": "These runs use's own PAW data, which differ from the ground state's."}, "notes": ["The gradients are for atoms at rest. Vzz is the tensor's principal value of largest size. A coupling is the size of eQVzz/h, for the isotope's tabulated quadrupole moment Q (Stone, IAEA, INDC(NDS)-0833, 2021).", "Spin–orbit coupling is left out, which can move the gradients at and beside Au and In. In our tests it moved some heavy elements' by next to nothing, and Bi's in Bi₂Se₃ by over half."], "caution": "Some of these results are doubtful; see the notes after them.", "values": {"sites": {"Pd": {"Vzz_1e21_V_per_m2": -3.12, "asymmetry": 0.32, "isotope": "105Pd", "quadrupole_coupling_size_MHz": 49.8, "highest_NQR_line_MHz": 14.6}, "Au": {"Vzz_1e21_V_per_m2": -14.4, "asymmetry": 0.0, "Vzz_axis": "along c (towards a neighbouring Au)", "isotope": "197Au", "quadrupole_coupling_size_MHz": 190, "highest_NQR_line_MHz": 94.9}, "In": {"Vzz_1e21_V_per_m2": -11.1, "asymmetry": 0.28, "isotope": "115In", "quadrupole_coupling_size_MHz": 207, "highest_NQR_line_MHz": 34.2}}}, "structure": {"cell": {"a": 7.98, "c": 5.443}, "sites": [["Pd", "6g", 0.3729, 0, 0.25], ["Au", "4d", "1/3", "2/3", 0], ["In", "6g", 0.7272, 0, 0.25]], "relaxed_in": "r²SCAN", "starting_structure": "a calculated one from the Alexandria database"}, "ground_state": {"method": "r²SCAN", "program": "our DFT code", "energy_above_hull_meV_per_atom": 86, "magnetic_order": "none"}, "notes_on_the_results": {"notes": ["By Löwdin's projections in our DFT code, Au's d orbitals hold 9.71 electrons, and dxy + dx²−y² − (dxz + dyz)/2 − dz² is +0.01, with z along the axis of Vzz. These counts move charge from anions to cations, so they compare only between sites with like neighbours, and to about 0.03 electron. A positive imbalance makes Vzz more positive, but uneven p orbitals, which aren't counted, often outweigh it.", "The gradient at Pd is what is left of large parts that cancel. In our repeats of gradients over 0.3 × 10²¹ V/m² that passed our other checks, our DFT code's and VASP's sizes differed by over a quarter at 3 of 36 sites of Pd.", "The gradient at Au is less sure than the known error says. Those of linear gold(I) were 11 to 38% too small, and those of square-planar gold(III) up to 1.9 mm/s off, most of all where the measured one is near zero.", "At Pd and In, a coarser mesh of k-points may change the gradient by up to a quarter, or by 0.04 × 10²¹ V/m² where it is small."]}, "run_times": {"this_property": ["Our DFT code, r²SCAN single point with electric field gradients (16 atoms, 768 k-points): 71 s on 4 vCPUs (Intel Xeon).", "Our DFT code, r²SCAN single point with electric field gradients on a coarser k-mesh as a check (16 atoms, 441 k-points): 56 s on 4 vCPUs (Intel Xeon).", "Our DFT code, r²SCAN single point (16 atoms, 441 k-points): 84 s on 4 vCPUs (Intel Xeon).", "Together these used 14 vCPU-minutes."]}}